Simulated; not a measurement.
{"formula": "La6Mg5Al", "space_group": "Cmmm", "property": "orbital make-up of the electronic states", "method": {"name": "r²SCAN, with Löwdin's projections of the states", "program": "our DFT code", "known_error": "In our tests on 61 crystals, our DFT code and VASP agreed within 0.05 eV on a centre and 1 point on a share nine times in ten, but another choice of orbitals often changes a share by 10 to 60% of itself, and typically moves a centre by 0.1 eV, or by 0.3 for an early metal's d and 0.7 for a metal's p."}, "notes": ["Our DFT code projects the states on free atoms' orbitals, made orthogonal by Löwdin's method, and our own script averages over energy, so counts and shares are approximate.", "A shell's centre is the mean energy of the middle 80% of its filled states, over all its element's atoms, and its marks are the means around their 10% and 90% points. Its count includes its share of the bonds, so a formally empty shell has one too.", "Energies are from the Fermi level, and states are counted down to −12 eV, or −17 for La 5d and Al 3p. A shell may have gaps between its marks, so its centre is a mean and needn't be a level. Weight in a distant band can pull a mark far out, and the centre too.", "Densities of states are of both spins, and are converged to about 5%, except beside narrow peaks and in dips. Those at the Fermi level are averaged over about 0.1 eV, so beside a steep edge they take in its tail.", "The rest of the states lies in shells that aren't named, such as most elements' outer s, or in no orbital, as between the atoms. Most metals' empty p shells aren't projected on, so their neighbours' counts and shares take in part of that weight.", "The d shell of La is wide enough to take in part of the neighbours' states, so its weight in the filled states and at the Fermi level can be too high.", "The f shell of La is empty in the free atom, so its count is mixed in from other states, and its weight in the filled states and at the Fermi level depends much on the projection."], "values": {"filled_shells": {"La 5d": {"electrons_per_atom": 2.7, "centre_eV": -1.19, "lower_mark_eV": -2.9, "upper_mark_eV": -0.2}, "La 4f": {"electrons_per_atom": 0.1, "centre_eV": -0.69, "lower_mark_eV": -1.9, "upper_mark_eV": -0.1}, "Al 3p": {"electrons_per_atom": 2.2, "centre_eV": -1.35, "lower_mark_eV": -2.7, "upper_mark_eV": -0.4}}, "states_at_the_fermi_level_per_eV_per_atom": 0.98, "mean_states_per_eV_per_atom_in_ranges_from_the_fermi_level": {"−1.5 to 0 eV": 0.92, "−0.3 to 0 eV": 0.91, "0 to 0.3 eV": 0.97, "0 to 1.5 eV": 1.08}, "shares_at_the_fermi_level_percent": {"La 5d": 71, "La 4f": 6, "Al 3p": 6, "the rest": 17}, "states_at_the_fermi_level_per_eV_per_atom_of_its_element": {"La 5d": 1.38, "La 4f": 0.13, "Al 3p": 0.71}}, "structure": {"cell": {"a": 5.558, "b": 16.688, "c": 7.956}, "sites": [["La", "4k", 0, 0, 0.2633], ["La", "8n", 0, 0.3379, 0.2584], ["Mg", "2b", 0.5, 0, 0], ["Mg", "4i", 0, 0.168, 0], ["Mg", "4j", 0, 0.1713, 0.5], ["Al", "2c", 0.5, 0, 0.5]], "relaxed_in": "r²SCAN", "starting_structure": "a calculated one from the Alexandria database"}, "ground_state": {"method": "r²SCAN", "program": "our DFT code", "energy_above_hull_meV_per_atom": 10, "magnetic_order": "none"}, "notes_on_the_results": {"notes": ["Within 1.5 eV of the Fermi level the density of states, per eV and atom and averaged over about 0.1 eV, is highest (1.77) at +1.05 eV. Within 1.5 eV of the Fermi level it is lowest (0.29) at +0.55 eV."]}, "run_times": {"this_property": ["Our DFT code, r²SCAN single point with density of states (12 atoms, 245 k-points, 1,521-point k-mesh for the density of states): 46 s on 16 vCPUs (AMD EPYC)."]}}